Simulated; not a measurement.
{"formula": "Cs3As2F9", "space_group": "P-3m1", "property": "relaxed structure and formation energy", "method": {"name": "r²SCAN", "program": "dft", "known_error": "On oxides and halides in our tests, it missed measured formation enthalpies by 0.07 eV per atom and volumes by 1% on average. Its competing phases and elements may have used any of our builds. Put on one zero, their energies agreed within 0.13 meV per atom in nine of ten, but about one magnetic run in fifty ended in another state."}, "notes": ["A learned potential took the relaxation's first steps, and DFT finished it. No distortion of lower symmetry was looked for, except any that an order of spins or orbitals brings, so the crystal may be unstable against one.", "The hull is built from a list of measured and predicted phases of these elements, in the same method. Most of those were relaxed by a learned potential and then loosely by DFT, which in a few left the potential's cell as it was.", "A label such as Cs1 counts that element's sites, in the structure's order.", "The formation energy is relative to bcc Cs, black As (not its usual form) and F₂ molecules.", "Our list of phases has no other structure of this formula, so none was compared.", "The gap of a halide in r²SCAN is typically 25 to 35% too narrow, by our tests."], "values": {"formation_energy_eV_per_atom": -2.606, "energy_above_hull_meV_per_atom": 38, "cohesive_energy_eV_per_atom": 3.73, "band_gap_eV": 3.93, "gap_is_direct": false, "least_direct_gap_eV": 4.02, "density_g_per_cm3": 4.01, "volume_Å3_per_atom": 21.27, "magnetic_order": "none", "dimensions_of_bonding": 3, "is_polar": false, "nearest_neighbours_Å": {"As–F": 1.85, "Cs–F": 3.15}, "neighbours": {"Cs1": "12 F (6 at 3.33 and 6 at 3.35 Å) [distorted CsF₁₂ cuboctahedron]", "Cs2": "12 F (3 at 3.15, 3 at 3.21 and 6 at 3.38 Å) [distorted CsF₁₂ cuboctahedron]", "As": "6 F (3 at 1.85 and 3 at 2.30 Å) [AsF₃ trigonal pyramid]", "F1": "2 As at 2.30 Å (180° apart) and 4 Cs (2 at 3.15 and 2 at 3.35 Å)", "F2": "1 As at 1.85 Å and 4 Cs (1 at 3.21, 1 at 3.33 and 2 at 3.38 Å)"}, "shortest_distances_of_other_pairs_Å": {"Cs–As": 3.75}, "lowest_mixture_of_other_formulas": [{"formula": "Cs2AsF5", "space_group": "Cmcm", "share_of_atoms": 0.571, "formation_energy_eV_per_atom": -2.691, "structure_is_by_analogy": true}, {"formula": "CsAsF4", "space_group": "P2_1", "share_of_atoms": 0.429, "formation_energy_eV_per_atom": -2.581, "structure_is_from": "the Materials Project"}], "energy_above_that_mixture_meV_per_atom": 38}, "structure": {"cell": {"a": 6.69, "c": 7.683}, "sites": [["Cs", "1a", 0, 0, 0], ["Cs", "2d", "1/3", "2/3", 0.3247], ["As", "2d", "1/3", "2/3", 0.8372], ["F", "3e", 0.5, 0, 0], ["F", "6i", 0.2045, 0.7955, 0.6949]], "relaxed_in": "r²SCAN", "before_relaxation": {"source": "a calculated one from the Alexandria database", "space_group": "P-3m1", "cell": {"a": 6.694, "c": 7.89}, "sites": [["Cs", "1a", 0, 0, 0], ["Cs", "2d", "1/3", "2/3", 0.3342], ["As", "2d", "1/3", "2/3", 0.8415], ["F", "3e", 0.5, 0, 0], ["F", "6i", 0.2012, 0.7988, 0.6997]]}}, "notes_on_the_results": {"notes": ["Through its 6 F, As shares corners with 3 As (As–F–As 180°). That count leaves out Cs.", "The relaxed crystal is itself among the listed phases, one from Alexandria.", "No moments survive from a start with parallel spins.", "The band gap is indirect, from Γ to A. The least direct gap lies at A."]}, "run_times": {"relaxation_and_ground_state": ["The learned potential PET-MAD, first guess at the structure, which DFT may not use (14 atoms): 12 s on 4 vCPUs (AMD EPYC).", "r²SCAN single point, 2 runs (14 atoms): 18 s (144 k-points) and 19 s (36 k-points, spin-polarised) on 4 vCPUs (Intel Xeon).", "r²SCAN relaxation (14 atoms, 36 k-points, 7 steps): 12 s on 4 vCPUs (Intel Xeon).", "r²SCAN single point with band energies, 2 runs (14 atoms, 36 k-points): 8 s (bands at 14 k-points) and 14 s (bands at 39 k-points) on 4 vCPUs (Intel Xeon).", "Together these used 5.5 vCPU-minutes."]}}